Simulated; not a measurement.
{"formula": "Bi5Fe2O12", "space_group": "C2/m", "property": "pair of antisites", "of": {"defect": "Bi and Fe on each other's sites", "charge": 0}, "method": {"name": "r²SCAN+U (U = 2.5 eV on Fe) supercell, relaxed in a fixed cell", "program": "dft", "known_error": "It wasn't checked against measurement; in our tests larger cells changed it by up to 0.52 eV, and may change it by more where the two atoms aren't neighbours or leave their sites."}, "notes": ["Two nearby atoms of unlike elements, from among Bi and Fe, were exchanged in an antiferromagnetic supercell of 152 atoms that repeats every 12.5 Å, and all atoms were relaxed in the fixed cell.", "Only the neutral defect was calculated, though in a crystal with a gap a charged one may cost less.", "An element's sites are numbered in the order in which the structure lists them.", "The values leave out spin–orbit coupling.", "The remaining notes are on the crystal's structure and ground state.", "In our tests on oxides, the gap in r²SCAN with a U missed measured ones by 0.5 eV on average, and was about as often too wide as too narrow.", "r²SCAN+U can choose the wrong magnetic order, or give one to a crystal that really has none."], "caution": "Some of these results are doubtful; see the notes after them.", "structure": {"cell": {"a": 12.534, "b": 6.088, "c": 7.127, "beta": 107.97}, "sites": [["Bi", "2a", 0, 0, 0], ["Bi", "4i", 0.3167, 0, 0.6625], ["Bi", "4i", 0.3122, 0, 0.1509], ["Fe", "4h", 0, 0.2348, 0.5], ["O", "4i", -0.0008, 0, 0.3053], ["O", "4i", 0.5008, 0, 0.6868], ["O", "8j", 0.1326, 0.2349, 0.0722], ["O", "8j", 0.1665, 0.2698, 0.5896]], "relaxed_in": "r²SCAN+U (U = 2.5 eV on Fe)", "starting_structure": "a calculated one from the Alexandria database"}, "values": {"energy_to_exchange_two_nearby_atoms_eV": 0.48}, "ground_state": {"method": "r²SCAN+U", "program": "dft", "energy_above_hull_meV_per_atom": 56, "magnetic_order": "antiferromagnetic"}, "notes_on_the_results": {"notes": ["Another defect let the crystal relax to a form that is 2 meV per atom lower, so the crystal is unstable at 0 K, and these numbers are for the undistorted form.", "The cheapest pair is Bi3–Fe (3.27 Å), whose exchange takes 0.48 eV.", "The mean distance to the atoms that were nearest to each site goes from 2.35 to 2.18 Å with Fe on Bi3's site (5 O, which end at 1.94 to 2.72 Å) and from 2.02 to 2.10 Å with Bi on Fe's site (6 O). Those atoms are each site's nearest before the swap, and needn't be so afterwards. The distances that shorten by 0.4 Å or more, to under 3.6 Å, are 1 Fe–O from 2.63 to 1.99 Å, 1 Fe–O from 2.46 to 2.01 Å, 1 O–O from 3.41 to 2.76 Å and 1 O–O from 4.07 to 3.31 Å. One O atom moves by 0.6 Å.", "The exchanged atoms' moments: Fe −3.9 μB, against −3.9 on its own site. Each is counted in a sphere whose size follows the atom's shortest bond, so part of a change can come from that. The crystal's gap in r²SCAN+U is 0.13 eV, and the swap leaves no level deep in it, and no free electrons or holes.", "With a U, electrons can settle in several states. Those beside the swap weren't fully searched, and no start moved an electron between atoms, so a lower state may have been missed.", "A learned potential (PET-OMat) gave DFT its first guesses, and found no other low minimum by pushing the atoms around this pair, leaving aside any in which it goes back. Also relaxed: Bi3–Fe (5.39 Å), at the same energy; Bi3–Fe (5.27 Å), 0.06 eV higher; Bi3–Fe (3.28 Å), 0.08 eV higher; Bi2–Fe (4.04 Å), 0.08 eV higher; Bi3–Fe (5.48 Å), 0.12 eV higher; Bi2–Fe (4.03 Å), 0.16 eV higher; Bi3–Fe (5.25 Å), 0.27 eV higher; Bi2–Fe (3.30 Å), 0.30 eV higher; Bi2–Fe (3.29 Å), 0.33 eV higher; Bi1–Fe (6.38 Å), 0.59 eV higher; Bi1–Fe (3.84 Å), 0.68 eV higher; another Bi1–Fe (3.84 Å), 0.83 eV higher; and 1 more.", "The remaining notes are on the crystal's structure and ground state.", "In its magnetic order, a distortion shifts atoms by up to 0.06 Å, which is averaged out in the structure that is given.", "The ground state's band edges weren't searched for again with spin–orbit coupling, so its gap with that may be too wide."]}, "run_times": {"this_property": ["Choice of a supercell: 1 s on 16 vCPUs (Intel Xeon).", "The learned potential PET-OMat, relaxations of a supercell with an antisite pair (152 atoms, 14 defect positions): 2.1 min on 16 vCPUs (Intel Xeon).", "r²SCAN+U relaxation in a fixed cell, 20 runs (152 atoms, 6 k-points, spin-polarised): from 6.1 min (7 steps) to 19 min (16 steps) on 16 vCPUs (AMD EPYC), summing to 3.5 h.", "r²SCAN+U single point, 30 runs (spin-polarised): from 54 s (76 atoms, 12 k-points) to 20 min (152 atoms, 3×3×3 k-mesh) on 16 vCPUs (AMD EPYC), summing to 2.8 h.", "Together these used 102 vCPU-hours.", "Its runs, timed or not, include those on the perfect crystal."]}}